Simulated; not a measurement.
{"formula": "AgAu4Zn10", "space_group": "R-3m", "property": "optical response and colour of a metal", "method": {"name": "r²SCAN", "program": "dft", "known_error": "In our tests on 21 metals, its reflectance near 633 nm missed the measured one by 4 percentage points in the median, but by 19 to 28 in copper, TiN and AuAl₂, and in an earlier test by 38 in VN."}, "notes": ["The spectrum is that of independent particles, without local fields or spin–orbit coupling. The free electrons' damping isn't calculated, but taken as 0.1 eV. The transitions between bands are smeared by 0.1 eV, and their lifetimes, which would smooth peaks and dips, are left out.", "A reflectance is a flat surface's at normal incidence, and the colour is that of its mirror reflection in daylight. They and ε are means over polarisations. The film is free-standing and has that mean ε, and the sunlight is AM1.5G. The sphere is far smaller than the wavelength, and a value for a range is a mean over photon energy. The dip is the lowest clear local minimum from 390 to 750 nm, and its place is only rough.", "r²SCAN puts the filled d bands of Au too high, so any transitions from them begin too low, in a true metal by some tenths of an eV.", "The lowest plasmon is taken as the first energy at which ε₁ rises through zero with an ε₂ under 2, or under 5 if that zero is sharp. The strongest peak of energy loss can lie far higher. Over 8 eV ε₁ often grazes zero, so the plasmon can be many eV wide, and another zero could have counted. Its energy hasn't been tested against measurement."], "values": {"unscreened_plasma_energy_of_free_electrons_eV": 8.24, "least_unscreened_plasma_energy_over_polarisations_eV": 7.33, "polarisation_of_plasmon_and_onset": "across c", "lowest_plasmon_eV": 9.12, "interband_onset_eV": null, "reflectance_percent": {"450 nm": 64, "550 nm": 78, "633 nm": 78, "650 nm": 80}, "permittivity_at_633_nm": {"ε1": -17, "ε2": 7.0}, "dip_in_reflectance": {"wavelength_nm": 420, "reflectance_percent": 59}, "interband_ε2": {"0.5 eV": 48, "0.75 eV": 27, "1 eV": 25, "1.25 eV": 15, "1.5 eV": 8.5, "2 eV": 6.2, "3 eV": 9.1, "5 eV": 2.8}, "plasmonic_quality_−ε1/ε2_at_633_nm": 2.4, "colour_CIELAB": {"L*": 90, "a*": -4, "b*": 9, "C*": 10}, "sunlight_absorbed_by_an_opaque_piece_percent": 17, "daylight_through_a_10_nm_film_percent": 36, "width_of_hyperbolic_range_eV": 0.0, "absorption_of_a_small_sphere_in_water_um2_per_um3": {"400 to 700 nm": 18, "700 to 1350 nm": 1.7}, "mean_interband_ε2_from_800_to_2500_nm": 22}, "structure": {"cell": {"a": 4.425, "c": 47.763}, "sites": [["Ag", "3a", 0, 0, 0], ["Au", "6c", 0, 0, 0.2003], ["Au", "6c", 0, 0, 0.3994], ["Zn", "6c", 0, 0, 0.056], ["Zn", "6c", 0, 0, 0.1452], ["Zn", "6c", 0, 0, 0.2554], ["Zn", "6c", 0, 0, 0.3445], ["Zn", "6c", 0, 0, 0.4545]], "relaxed_in": "r²SCAN", "starting_structure": "a calculated one from the Alexandria database"}, "ground_state": {"method": "r²SCAN", "program": "dft", "energy_above_hull_meV_per_atom": 77, "magnetic_order": "none"}, "notes_on_the_results": {"notes": ["The free electrons' plasma energy is 8.24 eV (8.7 across c and 7.3 along c). The plasmon is given for light polarised across c, where the crystal conducts best. With the transitions between bands, the lowest plasmon lies at 9.12 eV, where that polarisation's ε₁ rises through zero and ε₂, with the free electrons' part, is 1.8.", "Up to 8 eV, the mean ε₂ of the transitions between bands has local peaks of 10 at 2.4 eV and 3.0 at 5.4 eV. For light polarised across c, the ε₂ of the transitions between bands is already over 1 at 0.3 eV, the lowest energy that is looked at, so no onset is given. A clear window, in which it stays under 1 just above the plasmon, is looked for only where the plasmon lies under 5 eV.", "At 633 nm, by axis, ε is −23 + 5.3i across c and −3.8 + 11i along c. Depending on the polarisation, it reflects 92% across c and 52% along c, a contrast of 40 points.", "Between 0.5 and 5 eV, a small sphere of it in water absorbs with its most prominent peak at 4.54 eV, where its cross-section for each volume is 200 μm² per μm³ and ε is −3.4 + 2.1i. The sphere's plasmon needs ε₁ near −3.5 and a small ε₂.", "From 2.12 eV to 2.30 eV, ε₁ is negative for one polarisation and positive for another. But to count as hyperbolic it has to be larger in size than ε₂ in both, and no such range is 0.05 eV wide. Within that stretch it comes nearest at 2.20 eV, where ε is −17 + 3.7i across c and 1.4 + 17i along c."]}, "run_times": {"this_property": ["r²SCAN single point with independent-particle optics (15 atoms, 256 k-points, 190 bands, k·p interpolation between the k-points): 3.4 min on 4 vCPUs (Intel Xeon)."]}}